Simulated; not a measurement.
{"formula": "Rb3TlNp2Se6", "space_group": "C2/m", "property": "electric field gradients and quadrupole couplings", "method": {"name": "r²SCAN+rVV10", "program": "dft", "known_error": "In our tests on 74 crystals, none a known magnet or with a U, 83 quadrupole couplings lay typically 10% from the measured ones, but small ones can be far off, and in four salts with nearly degenerate d orbitals Fe's Mössbauer splittings were mostly 1.6 to 3 times too large."}, "notes": ["The gradients are for atoms at rest. Vzz is the tensor's principal value of largest size. A coupling is the size of eQVzz/h, for the isotope's tabulated quadrupole moment Q (Stone, IAEA, INDC(NDS)-0833, 2021). A site's number counts its element's sites in the structure's order.", "Spin–orbit coupling is left out, which can move the gradients at and beside Tl and Np. In our tests it moved some heavy elements' by next to nothing, and Bi's in Bi₂Se₃ by over half.", "We haven't compared a gradient at Tl with measurement, so the known error doesn't cover it.", "The gradients are those of the magnetic state, whose order, uneven filling of the orbitals or slight distortion can give a site a gradient or an asymmetry that the structure's symmetry forbids. Where it makes a site's atoms differ, the largest is given. An NQR line leaves out the hyperfine field of that order, which would split it.", "The remaining notes are on the crystal's structure and ground state.", "A partly filled 5f shell has several states in r²SCAN, and a calculation can end in one that is up to 0.1 eV per atom above the lowest, with another gap and another ranking of the magnetic orders.", "The ground state's moments on neptunium are the spins alone, without the orbital moments that spin–orbit coupling brings. The real moments on neptunium, and their order, may be quite different, or they may vanish.", "r²SCAN puts the filled 5f levels of neptunium too high and the empty ones too low, so the real gap may be much wider than r²SCAN's.", "With spin–orbit coupling a gap in r²SCAN+rVV10 is usually too narrow, so it needn't be nearer the real one than the gap without.", "r²SCAN+rVV10 can choose the wrong magnetic order, or give one to a crystal that really has none."], "caution": "Some of these results are doubtful; see the notes after them.", "structure": {"cell": {"a": 19.808, "b": 4.304, "c": 9.43, "beta": 105.35}, "sites": [["Rb", "2a", 0, 0, 0], ["Rb", "4i", 0.3491, 0, 0.6604], ["Tl", "2c", 0, 0, 0.5], ["Np", "4i", 0.33, 0, 0.1649], ["Se", "4i", 0.174, 0, 0.6384], ["Se", "4i", 0.1787, 0, 0.052], ["Se", "4i", 0.4702, 0, 0.2409]], "relaxed_in": "r²SCAN+rVV10", "starting_structure": "a calculated one from the Alexandria database"}, "values": {"sites": {"Rb1": {"Vzz_1e21_V_per_m2": 6.32, "asymmetry": 0.88, "Vzz_axis": "at 79° to its shortest bond (to Se)", "isotope": "87Rb", "quadrupole_coupling_size_MHz": 20.4, "highest_NQR_line_MHz": 11.4}, "Rb2": {"Vzz_1e21_V_per_m2": 3.76, "asymmetry": 0.74, "Vzz_axis": "along b", "isotope": "87Rb", "quadrupole_coupling_size_MHz": 12.1, "highest_NQR_line_MHz": 6.59}, "Tl": {"Vzz_1e21_V_per_m2": 10.8, "asymmetry": 0.42}, "Np": {"Vzz_1e21_V_per_m2": null}, "Se1": {"Vzz_1e21_V_per_m2": -2.16, "asymmetry": 0.26}, "Se2": {"Vzz_1e21_V_per_m2": -1.46, "asymmetry": 0.14}, "Se3": {"Vzz_1e21_V_per_m2": 2.63, "asymmetry": 0.91}}}, "ground_state": {"method": "r²SCAN+rVV10", "program": "dft", "energy_above_hull_meV_per_atom": 16, "magnetic_order": "antiferromagnetic"}, "notes_on_the_results": {"notes": ["In 10²¹ V/m², Vzz comes out as +11.7 (asymmetry 0.52) at Np. That isn't given as a value, since the f shell may be partly filled, and this calculation can't be relied on for which of its orbitals are filled.", "Where the asymmetry is near 1, Vzz's sign and axis say little."]}, "run_times": {"this_property": ["r²SCAN+rVV10 single point with electric field gradients (12 atoms, 120 k-points, spin-polarised): 2.8 min on 16 vCPUs (Intel Xeon)."]}}